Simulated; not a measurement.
{"step": "AlH2(Cp)* → AlH(Cp)* + H*", "abbreviations": {"Cp": "cyclopentadienyl, C5H5"}, "face": "θ-CuAl₂(101)", "about": "Part of a network of reactions for the thermal atomic layer deposition of CuAl2 on itself. The slab was cut from the crystal at rev-vdW-DF2's lattice (a = 6.044, c = 4.870 Å), and is 6.3 Å thick, with its lowest 42% of atoms held and Al and Cu outermost. In rev-vdW-DF2 its surface energy is 20% above that of the lowest face that was tried, (001), at chemical potentials midway between those of the film's equilibria with its two neighbouring solids. In rev-vdW-DF2's tests of this slab with Cl, CO and an adatom, a finer k-mesh than the energies' moved an energy of adsorption by up to 0.03 eV (2.5%), a wider cell (where the site was the same) by 0.01 eV (1.1%), and more held layers by 0.11 eV (10.4%), where the percentages are of those energies' mean size. By rev-vdW-DF2's static energies this ending would take up more Al even at the film's Al-poor limit, so a lone fragment here binds to a face that would probably be partly covered. The film is taken to be this form of the crystal, though it may grow in another, or be amorphous.", "method": "Plane-wave PAW DFT in our DFT code. rev-vdW-DF2 made the structures and vibrations, from starts that learned potentials proposed, and r²SCAN+rVV10, optB88-vdW and RPBE are single points on those structures. optB88-vdW is close kin to rev-vdW-DF2, so their agreement shows little, and RPBE has no dispersion, so it binds large fragments too weakly. A star marks what is adsorbed. Each fragment is alone in its cell on a clean face, where a film that grows is crowded and rough. Energies are electronic, with no zero-point energy unless they say so. The slab is Al48Cu24, with its lowest 30 atoms held, in a cell of 1.41 nm² by 25 Å, with a dipole correction. Its k-mesh is 2×2 shifted for structures and 3×3 shifted for energies, which are extrapolated from a Gaussian smearing of 0.2 eV. Each energy had a search for lower electronic states. rev-vdW-DF2's also tested for a magnet, and the other methods have spin only where it found one. Wavenumbers are with the slab held still, so by the reduced mass the stretch of a bond to one of its atoms is too low, by up to about half where that atom is much the lighter. Reactants and products are each at their lowest found, and apart, from runs that aren't among those timed here. Free molecules and solids were relaxed in rev-vdW-DF2 too, in cells and meshes of their own, and each method has one cutoff for them and the slab. Atoms count as bonded within 1.22 times the sum of their covalent radii plus 0.1 Å, and hollows of different stacking aren't told apart.", "search": "The learned potential PET-MAD began 18 scans and 40 guesses with the bonds half made, and refined the lowest, which it also tried at 24 other places. Another learned potential climbed from 32 copies of the lowest tops. DFT tried 4 of the lowest paths, and a lower one may exist. Moves between sites and conformers are taken to be faster than the step. One calculator jumped between all these structures, which is the likely cause of any warning on its trajectory's energy.", "known_errors": ["Against 15 barriers of small molecules on Ru, Rh, Ir and NiAl, derived from measurements (three are those of functionals that match molecular beams, one of them RPBE), the mean absolute error was 0.41 eV (46% of the mean size) in rev-vdW-DF2, 0.50 (55%) in r²SCAN+rVV10, 0.35 (39%) in optB88-vdW and 0.16 (18%) in RPBE. On average rev-vdW-DF2 put the 7 from the gas 0.56 eV (77%) too low, the 5 splittings on the surface 0.29 eV (31%) too low and the 3 recombinations 0.28 eV (22%) too high. In rev-vdW-DF2, 29 differences between them of over 0.2 eV (0.87 on average) were 58% off, and 86% had the right sign. So rev-vdW-DF2 missed our pass mark (0.2 eV and 25%, with differences under 50% off and 85% right in sign). RPBE met it. Trends between faces are barely tested. No measured case had a halogen, a precursor or a large ligand, or was on Mo or a silicide.", "In all 26 whole reactions that were checked against tabulated enthalpies (of metal halides, carbonyls and RuO₄), all four methods put the way from the gaseous precursor to the film too far uphill, by a mean 1.6 to 1.9 eV a molecule (47% to 57% of the mean size). Their spread doesn't show this error, and how it's shared among the steps is unknown.", "A random 162 steps were searched again on PET-MAD alone, about three times as hard and from another seed. In rev-vdW-DF2 its top was over 0.1 eV lower (about 14% of a typical barrier) in 24, and that much higher in 11. Only 10 of the lower ones were converged saddles that lead to the products, and those were at most 0.5 eV lower.", "As a test of the program alone, VASP made r²SCAN+rVV10 single points on the same structures for 1099 steps of smaller fragments without spin. Its barriers differed from our DFT code's by a mean 0.004 eV (0.6% of their mean size), and by at most 0.03."], "outcome": "The top is a saddle that was converged on DFT's forces, with a negative curvature along its mode. DFT relaxations from its two sides gave the structures before and after it. Those could stop at 0.05 eV/Å, so either may be a shelf and no true minimum. The Al–H distance is already 2.13 Å in the minimum before this saddle, which is past what counts as a bond. ", "top_above_the_reactants_eV": {"r²SCAN+rVV10": 0.02, "optB88-vdW": 0.13, "RPBE": -0.19}, "top_above_the_free_molecule_eV": {"r²SCAN+rVV10": -1.79, "optB88-vdW": -1.4, "RPBE": -0.74, "signs": "agree"}, "reaction_energy_eV": {"rev-vdW-DF2": -0.27, "r²SCAN+rVV10": -0.39, "optB88-vdW": -0.19, "RPBE": -0.58, "range": "0.39 eV, 109% of their mean size (0.20 eV without RPBE)", "signs": "agree"}, "rates": {"about": "By transition-state theory, at kT/h over the highest in free energy of the top and the two sides, with no tunnelling, diffusion or count of equivalent paths. Where two fragments meet, a constant is per site, and is to be multiplied by both coverages. The adsorbate's atoms vibrate harmonically on a rigid slab, with imaginary modes and those under 50 cm⁻¹ raised to that, which understates the entropy of what is loosely bound.", "°C": [200, 300, 400], "forward": {"rev-vdW-DF2_zero_point_change_to_the_top_eV": 0.03, "rev-vdW-DF2_prefactor_over_the_top_at_300_°C_per_s": "1.8e+12", "log10_rate_constant_per_s": {"rev-vdW-DF2": [11.3, 11.4, 11.5], "r²SCAN+rVV10": [11.8, 11.8, 11.9], "optB88-vdW": [10.6, 10.8, 11.0], "RPBE": [13.0, 13.1, 13.1], "range": [2.4, 2.3, 2.1], "range_without_RPBE": [1.2, 1.0, 0.9]}}, "backward": {"rev-vdW-DF2_zero_point_change_to_the_top_eV": 0.03, "rev-vdW-DF2_prefactor_over_the_top_at_300_°C_per_s": "1.2e+12", "log10_rate_constant_per_s": {"rev-vdW-DF2": [8.2, 8.9, 9.3], "r²SCAN+rVV10": [7.4, 8.2, 8.8], "optB88-vdW": [8.4, 9.0, 9.5], "RPBE": [6.6, 7.8, 8.6], "range": [1.8, 1.2, 0.9], "range_without_RPBE": [1.0, 0.8, 0.7]}}, "from_the_gas": {"about": "Of an ideal gas that is trapped at every collision, and then either leaves or takes this step, on 15 sites a nm².", "collisions_per_site_and_s_at_10_Pa": [8300.0, 7600.0, 7000.0], "log10_chance_per_collision": {"rev-vdW-DF2": [0.0, 0.0, 0.0], "r²SCAN+rVV10": [0.0, 0.0, 0.0], "optB88-vdW": [0.0, 0.0, 0.0], "RPBE": [-0.1, -0.3, -0.6], "range": [0.1, 0.3, 0.6], "range_without_RPBE": [0.0, 0.0, 0.0]}}}, "in_rev-vdW-DF2": {"apart": {"AlH2(Cp)*": "Al to 1 Al and 1 Cu; C to 1 Al (×2); H to 1 Al", "AlH(Cp)*": "Al to 1 Al and 1 Cu; H to 1 Al", "H*": "H to 1 Al and 1 Cu"}, "along_the_path": {"before": {"eV_against_the_top_on_the_structures_mesh": -0.02, "parting_Al1–H12_Å": 2.13, "bonded": "Al to 2 Al and 1 Cu; H to 1 Al and 1 Cu; H to 1 Al"}, "top": {"eV_against_the_top_on_the_structures_mesh": 0.0, "parting_Al1–H12_Å": 2.5, "bonded": "Al to 2 Al and 1 Cu; H to 1 Al and 1 Cu; H to 1 Al"}, "after": {"eV_against_the_top_on_the_structures_mesh": -0.44, "parting_Al1–H12_Å": 3.79, "bonded": "Al to 1 Al and 1 Cu; H to 1 Al and 1 Cu; H to 1 Al"}}, "at_the_top": {"bonds_to_the_slab_Å": {"Al1–Al(s)": [2.62, 2.9], "Al1–Cu(s)": [2.77], "H12–Cu(s)": [1.67], "H12–Al(s)": [1.8], "H13–Al(s)": [1.75]}, "own_bonds_Å": {"Al1–C2": 2.28, "Al1–C4": 2.3, "C2–C4": 1.42, "Al1–C6": 2.27, "C4–C6": 1.42, "Al1–C8": 2.24, "C6–C8": 1.43, "Al1–C10": 2.25, "C2–C10": 1.42, "C8–C10": 1.43, "Al1–H13": 1.75}, "bader_charge_e": -0.77, "bader_charges_e": {"Al1": 1.42, "C2": -0.22, "C4": -0.2, "C6": -0.21, "C8": -0.23, "C10": -0.22}, "work_function_eV": {"clean": 4.6, "with_it": 4.16}, "d_band_centre_of_the_bonded_atoms_when_clean_eV": -3.3, "largest_move_of_a_slab_atom_Å": 0.21, "wavenumbers_cm-1": "27i 45 52 76 117 152 220 227 416 450 591 595 636 783 787 812 839 841 879 882 1003 1004 1033 1052 1054 1115 1165 1231 1246 1309 1341 1344 1416 1420 3126 3131 3142 3147 3154", "structure_Å": "Al1 0.00 0.00 1.58; C2 1.41 0.55 3.28; H3 2.24 1.23 3.12; C4 1.44 -0.87 3.15; H5 2.30 -1.46 2.85; C6 0.13 -1.36 3.39; H7 -0.19 -2.40 3.33; C8 -0.72 -0.25 3.68; H9 -1.78 -0.29 3.89; C10 0.08 0.93 3.62; H11 -0.28 1.95 3.76; H12 -2.13 -1.14 0.93; H13 -1.25 1.13 1.09; Al(s) 0.94 -0.35 -0.84; Cu(s) -1.09 -1.85 -0.17; Al(s) -2.41 0.38 0.01"}}, "notes": ["No barrier was sought between the gas and its adsorbed state.", "In RPBE the top lies below the reactants or the products, so the barrier is only the rise to the higher of those."], "run_times": ["a search for a fragment's poses with the learned potential PET-MAD (85 atoms): 621 s on 16 vCPUs (AMD EPYC).", "a search for a step's saddles with the learned potential PET-MAD (85 atoms): 802 s on 16 vCPUs (Intel Xeon).", "rev-vdW-DF2 search for a saddle and its ends in our DFT code, with the learned potential PET-MAD choosing the steps, 6 runs (85 atoms): 293 to 1,298 s each on 16 vCPUs (Intel Xeon).", "rev-vdW-DF2 relaxation of a slab in our DFT code (72 atoms): 53 s on 16 vCPUs (Intel Xeon).", "rev-vdW-DF2 single point on a slab in our DFT code, with a search for lower electronic states, 3 runs (72 to 85 atoms): 18 to 295 s each on 16 vCPUs (AMD EPYC, Intel Xeon).", "r²SCAN+rVV10 single point on a slab in our DFT code, with a search for lower electronic states, 2 runs (72 to 85 atoms): 322 to 408 s each on 16 vCPUs (Intel Xeon).", "optB88-vdW single point on a slab in our DFT code, with a search for lower electronic states, 2 runs (72 to 85 atoms): 32 to 219 s each on 16 vCPUs (Intel Xeon).", "RPBE single point on a slab in our DFT code, with a search for lower electronic states, 2 runs (72 to 85 atoms): 27 to 48 s each on 16 vCPUs (AMD EPYC, Intel Xeon).", "searches for saddles and their ends with a learned potential, and not DFT (85 atoms): 27 s on one shared H100.", "rev-vdW-DF2 force constants of an adsorbate by finite differences in our DFT code, 3 runs (85 atoms): 509 to 1,259 s each on 16 vCPUs (Intel Xeon)."]}